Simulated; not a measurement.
{"formula": "CdSnP2", "space_group": "I-42d", "property": "relaxed structure and ground state", "method": {"name": "PBE", "program": "dft", "in_general": "The crystal is relaxed with density functional theory in a plane-wave PAW code, using PBE, a GGA functional, with spin. DFT starts from a learned potential's guess (PET-MAD or PET-OMat) where that lies near the starting structure, and from the starting structure too where the guess goes far. A few collinear magnetic orders are tried wherever a moment survives, and the relaxation keeps the starting symmetry unless such an order lowers it. All this is at 0 K, for perfectly ordered crystals, without zero-point energy, spin–orbit coupling, a Hubbard U or long-range dispersion forces."}, "values": {"volume_Å3_per_atom": 26.19, "density_g_per_cm3": 4.65, "formation_energy_eV_per_atom": -0.125, "band_gap_eV": 0.25, "least_direct_gap_eV": 0.25, "magnetic_order": "none"}, "structure": {"cell": {"a": 5.979, "c": 11.723}, "sites": [["Cd", "4a", 0, 0, 0], ["Sn", "4b", 0, 0, 0.5], ["P", "8d", 0.2562, 0.25, 0.125]], "relaxed_in": "PBE", "starting_structure": "a calculated one from the Materials Project", "before_relaxation": {"space_group": "I-42d", "cell": {"a": 5.931, "c": 11.618}, "sites": [["Cd", "4a", 0, 0, 0], ["Sn", "4b", 0, 0, 0.5], ["P", "8d", 0.2582, 0.25, 0.125]]}}, "notes_on_the_results": {"notes": ["Relaxed CdSnP₂: space group I-42d, 8 atoms in the primitive cell, 26.19 Å³ per atom, 4.65 g/cm³", "Neighbours: Cd has 4 P at 2.59 Å [CdP₄ tetrahedron]. Sn has 4 P at 2.55 Å [SnP₄ tetrahedron]. P has 2 Sn at 2.55 Å and 2 Cd at 2.59 Å.", "Formation energy: −0.125 eV per atom, from hcp Cd (space group P6_3/mmc), grey Sn (space group Fd-3m) and black P (space group Cmce; measured enthalpies start from red P or else from white P, which lies higher).", "Magnetism: no moments survive from a start with parallel spins.", "Band gap (PBE): 0.25 eV, direct, at Γ."]}, "run_times": {"this_calculation": ["PBE single point, 5 runs (8 atoms): from 3 s (75 k-points, light settings) to 7 s (75 k-points, spin-polarised) on 4 vCPUs (AMD EPYC), summing to 25 s.", "PBE relaxation (8 atoms, 5×5×5 k-mesh, 4 steps): 17 s on 4 vCPUs (AMD EPYC).", "PBE single point with band energies, 3 runs (8 atoms, 147 k-points): from 4 s to 11 s (both of those: bands at 3 k-points) on 4 vCPUs (AMD EPYC), summing to 26 s.", "Together these used 4.5 vCPU-minutes."]}}